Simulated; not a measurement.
{"formula": "BaSrCaWO6", "space_group": "P-1", "property": "infrared spectrum", "method": {"name": "r²SCAN, from the harmonic vibrations at Γ and the Born charges", "program": "dft", "known_error": "In our tests of r²SCAN on 200 measured infrared and Raman lines of 41 crystals, half of the frequencies were within 1.6% and nine in ten within 7%, soft ones worst, but no intensity was compared with a measurement."}, "notes": ["By symmetry, the optical modes are 24Ag, seen in Raman spectra alone; and 33Au, seen in infrared spectra alone.", "Only a few kinds of bond are examined in naming a mode's motion, so it may also stretch others.", "The lines are at their harmonic, transverse frequencies. Stability away from Γ wasn't calculated. Intensities are areas, averaged over directions and for a mole of the formula as it's written. A relative one has the largest as 100, and is null where symmetry forbids the line. Only the main shares of the kinetic energy are given.", "The values leave out spin–orbit coupling.", "The remaining notes are on the crystal's structure and ground state.", "In a wide-gap oxide of Ti, V, Nb, Ta, Mo or W, the gap in r²SCAN is typically 0 to 15% below the measured edge of absorption, by our tests."], "caution": "Some of these results are doubtful; see the notes after them.", "structure": {"cell": {"a": 5.884, "b": 5.885, "c": 8.31, "alpha": 90.38, "beta": 90.29, "gamma": 89.8}, "sites": [["Ba", "2i", 0.004, 0.5146, 0.7498], ["Sr", "2i", 0.498, 0.0227, 0.7505], ["Ca", "1a", 0, 0, 0], ["Ca", "1h", 0.5, 0.5, 0.5], ["W", "1b", 0, 0, 0.5], ["W", "1e", 0.5, 0.5, 0], ["O", "2i", 0.0675, -0.0166, 0.2731], ["O", "2i", 0.2053, 0.2516, 0.5217], ["O", "2i", 0.2432, 0.3003, 0.985], ["O", "2i", 0.2518, 0.7982, 0.5439], ["O", "2i", 0.3077, 0.7606, 0.9581], ["O", "2i", 0.4515, 0.5401, 0.2274]], "relaxed_in": "r²SCAN", "starting_structure": "a calculated one from the Materials Project"}, "values": {"infrared_active_lines": 33, "strongest_line_cm-1": 585, "its_intensity_km_per_mol": 1193, "total_intensity_km_per_mol": 10349, "highest_polar_longitudinal_frequency_cm-1": 734, "lines": [{"frequency_cm-1": 48, "symmetry": "Ag", "relative_intensity": null, "raman_active": true, "kinetic_energy": "O 51%, Sr 37%"}, {"frequency_cm-1": 65, "symmetry": "Au", "relative_intensity": 6, "raman_active": false, "kinetic_energy": "Sr 63%, Ba 18%"}, {"frequency_cm-1": 70, "symmetry": "Ag", "relative_intensity": null, "raman_active": true, "kinetic_energy": "Ba 43%, O 40%, Sr 17%"}, {"frequency_cm-1": 78, "symmetry": "Au", "relative_intensity": 4, "raman_active": false, "kinetic_energy": "Sr 54%, Ba 26%"}, {"frequency_cm-1": 83, "symmetry": "Au", "relative_intensity": 2, "raman_active": false, "kinetic_energy": "Ba 37%, W 32%, Sr 26%"}, {"frequency_cm-1": 92, "symmetry": "Ag", "relative_intensity": null, "raman_active": true, "kinetic_energy": "O 59%, Sr 37%", "motion": "turns WO₆ groups"}, {"frequency_cm-1": 105, "symmetry": "Ag", "relative_intensity": null, "raman_active": true, "kinetic_energy": "Ba 72%, O 21%"}, {"frequency_cm-1": 106, "symmetry": "Au", "relative_intensity": 4, "raman_active": false, "kinetic_energy": "W 38%, O 28%, Ba 16%", "motion": "shifts WO₆ groups"}, {"frequency_cm-1": 110, "symmetry": "Au", "relative_intensity": 9, "raman_active": false, "kinetic_energy": "W 45%, Sr 25%, O 20%", "motion": "shifts WO₆ groups"}, {"frequency_cm-1": 113, "symmetry": "Ag", "relative_intensity": null, "raman_active": true, "kinetic_energy": "Ba 47%, Sr 37%, O 16%"}, {"frequency_cm-1": 118, "symmetry": "Ag", "relative_intensity": null, "raman_active": true, "kinetic_energy": "Sr 58%, Ba 33%"}, {"frequency_cm-1": 120, "symmetry": "Au", "relative_intensity": 12, "raman_active": false, "kinetic_energy": "W 42%, Ba 30%, O 19%", "motion": "shifts WO₆ groups"}, {"frequency_cm-1": 122, "symmetry": "Au", "relative_intensity": 22, "raman_active": false, "kinetic_energy": "Ba 49%, W 24%, O 16%"}, {"frequency_cm-1": 126, "symmetry": "Ag", "relative_intensity": null, "raman_active": true, "kinetic_energy": "O 47%, Sr 33%, Ba 20%"}, {"frequency_cm-1": 126, "symmetry": "Au", "relative_intensity": 5, "raman_active": false, "kinetic_energy": "W 56%, Ba 17%", "motion": "shifts WO₆ groups"}, {"frequency_cm-1": 133, "symmetry": "Au", "relative_intensity": 21, "raman_active": false, "kinetic_energy": "Sr 37%, W 24%, Ba 21%"}, {"frequency_cm-1": 141, "symmetry": "Ag", "relative_intensity": null, "raman_active": true, "kinetic_energy": "Ba 52%, O 35%"}, {"frequency_cm-1": 146, "symmetry": "Ag", "relative_intensity": null, "raman_active": true, "kinetic_energy": "O 47%, Sr 44%"}, {"frequency_cm-1": 195, "symmetry": "Ag", "relative_intensity": null, "raman_active": true, "kinetic_energy": "O 92%", "motion": "turns WO₆ groups"}, {"frequency_cm-1": 198, "symmetry": "Ag", "relative_intensity": null, "raman_active": true, "kinetic_energy": "O 98%", "motion": "turns WO₆ groups"}, {"frequency_cm-1": 202, "symmetry": "Au", "relative_intensity": 3, "raman_active": false, "kinetic_energy": "O 82%", "motion": "bends WO₆ groups"}, {"frequency_cm-1": 214, "symmetry": "Au", "relative_intensity": 24, "raman_active": false, "kinetic_energy": "O 74%, Ca 19%", "motion": "bends WO₆ groups"}, {"frequency_cm-1": 221, "symmetry": "Au", "relative_intensity": 16, "raman_active": false, "kinetic_energy": "O 71%, Ca 25%", "motion": "bends WO₆ groups"}, {"frequency_cm-1": 222, "symmetry": "Ag", "relative_intensity": null, "raman_active": true, "kinetic_energy": "O 88%", "motion": "turns WO₆ groups"}, {"frequency_cm-1": 226, "symmetry": "Au", "relative_intensity": 9, "raman_active": false, "kinetic_energy": "O 62%, Ca 32%", "motion": "bends WO₆ groups"}, {"frequency_cm-1": 239, "symmetry": "Au", "relative_intensity": 9, "raman_active": false, "kinetic_energy": "O 65%, Ca 30%", "motion": "bends WO₆ groups"}, {"frequency_cm-1": 247, "symmetry": "Au", "relative_intensity": 27, "raman_active": false, "kinetic_energy": "O 76%, Ca 18%", "motion": "bends WO₆ groups"}, {"frequency_cm-1": 251, "symmetry": "Au", "relative_intensity": 49, "raman_active": false, "kinetic_energy": "Ca 51%, O 40%"}, {"frequency_cm-1": 256, "symmetry": "Au", "relative_intensity": 34, "raman_active": false, "kinetic_energy": "Ca 50%, O 41%"}, {"frequency_cm-1": 263, "symmetry": "Au", "relative_intensity": 23, "raman_active": false, "kinetic_energy": "Ca 50%, O 42%"}, {"frequency_cm-1": 267, "symmetry": "Au", "relative_intensity": 28, "raman_active": false, "kinetic_energy": "O 68%, Ca 23%", "motion": "bends WO₆ groups"}, {"frequency_cm-1": 278, "symmetry": "Au", "relative_intensity": 66, "raman_active": false, "kinetic_energy": "O 51%, Ca 46%"}, {"frequency_cm-1": 293, "symmetry": "Au", "relative_intensity": 17, "raman_active": false, "kinetic_energy": "O 70%, Ca 29%", "motion": "bends WO₆ groups"}, {"frequency_cm-1": 305, "symmetry": "Au", "relative_intensity": 35, "raman_active": false, "kinetic_energy": "Ca 39%, O 30%, W 30%"}, {"frequency_cm-1": 311, "symmetry": "Au", "relative_intensity": 51, "raman_active": false, "kinetic_energy": "O 35%, Ca 35%, W 29%"}, {"frequency_cm-1": 319, "symmetry": "Au", "relative_intensity": 51, "raman_active": false, "kinetic_energy": "O 38%, Ca 31%, W 30%"}, {"frequency_cm-1": 358, "symmetry": "Au", "relative_intensity": 2, "raman_active": false, "kinetic_energy": "O 56%, W 21%, Ca 18%", "motion": "bends WO₆ groups"}, {"frequency_cm-1": 367, "symmetry": "Au", "relative_intensity": 0, "raman_active": false, "kinetic_energy": "O 59%, W 20%, Ca 18%", "motion": "bends WO₆ groups"}, {"frequency_cm-1": 388, "symmetry": "Ag", "relative_intensity": null, "raman_active": true, "kinetic_energy": "O 100%", "motion": "bends WO₆ groups"}, {"frequency_cm-1": 401, "symmetry": "Ag", "relative_intensity": null, "raman_active": true, "kinetic_energy": "O 100%", "motion": "bends WO₆ groups"}, {"frequency_cm-1": 420, "symmetry": "Ag", "relative_intensity": null, "raman_active": true, "kinetic_energy": "O 100%", "motion": "bends WO₆ groups"}, {"frequency_cm-1": 425, "symmetry": "Ag", "relative_intensity": null, "raman_active": true, "kinetic_energy": "O 100%", "motion": "bends WO₆ groups"}, {"frequency_cm-1": 429, "symmetry": "Ag", "relative_intensity": null, "raman_active": true, "kinetic_energy": "O 100%", "motion": "bends WO₆ groups"}, {"frequency_cm-1": 433, "symmetry": "Au", "relative_intensity": 0, "raman_active": false, "kinetic_energy": "O 79%", "motion": "bends WO₆ groups"}, {"frequency_cm-1": 455, "symmetry": "Ag", "relative_intensity": null, "raman_active": true, "kinetic_energy": "O 100%", "motion": "bends WO₆ groups"}, {"frequency_cm-1": 555, "symmetry": "Au", "relative_intensity": 59, "raman_active": false, "kinetic_energy": "O 97%", "motion": "stretches W–O antisymmetrically"}, {"frequency_cm-1": 562, "symmetry": "Au", "relative_intensity": 57, "raman_active": false, "kinetic_energy": "O 96%", "motion": "stretches W–O antisymmetrically"}, {"frequency_cm-1": 566, "symmetry": "Au", "relative_intensity": 92, "raman_active": false, "kinetic_energy": "O 97%", "motion": "stretches W–O antisymmetrically"}, {"frequency_cm-1": 574, "symmetry": "Au", "relative_intensity": 8, "raman_active": false, "kinetic_energy": "O 95%", "motion": "stretches W–O antisymmetrically"}, {"frequency_cm-1": 579, "symmetry": "Ag", "relative_intensity": null, "raman_active": true, "kinetic_energy": "O 100%", "motion": "stretches W–O antisymmetrically"}, {"frequency_cm-1": 585, "symmetry": "Au", "relative_intensity": 100, "raman_active": false, "kinetic_energy": "O 96%", "motion": "stretches W–O antisymmetrically"}, {"frequency_cm-1": 588, "symmetry": "Ag", "relative_intensity": null, "raman_active": true, "kinetic_energy": "O 100%", "motion": "stretches W–O antisymmetrically"}, {"frequency_cm-1": 594, "symmetry": "Ag", "relative_intensity": null, "raman_active": true, "kinetic_energy": "O 100%", "motion": "stretches W–O antisymmetrically"}, {"frequency_cm-1": 594, "symmetry": "Au", "relative_intensity": 23, "raman_active": false, "kinetic_energy": "O 94%", "motion": "stretches W–O antisymmetrically"}, {"frequency_cm-1": 697, "symmetry": "Ag", "relative_intensity": null, "raman_active": true, "kinetic_energy": "O 99%", "motion": "stretches W–O antisymmetrically"}, {"frequency_cm-1": 816, "symmetry": "Ag", "relative_intensity": null, "raman_active": true, "kinetic_energy": "O 100%", "motion": "stretches W–O symmetrically"}, {"frequency_cm-1": 822, "symmetry": "Ag", "relative_intensity": null, "raman_active": true, "kinetic_energy": "O 100%", "motion": "stretches W–O symmetrically"}]}, "ground_state": {"method": "r²SCAN", "program": "dft", "energy_above_hull_meV_per_atom": 14, "magnetic_order": "none"}, "notes_on_the_results": {"notes": ["The second strongest line, at 566 cm⁻¹, is 92% as strong as the strongest, so a small error could make them change places.", "The Born charges, as means over directions and each element's atoms, are 2.71 for Ba, 2.55 for Sr, 3.05 for Ca, 7.03 for W and −2.56 for O. A line's dipole needn't follow from the mean Born charges, since their principal values run from −4.16 to −1.65 for O."]}, "run_times": {"this_property": ["r²SCAN DFPT Γ-point phonons, permittivity and Born charges with their ground state (20 atoms, 36 k-points, further k-points of its own for the field's response): 1.8 min on 16 vCPUs (Intel Xeon)."]}}